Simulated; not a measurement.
{"material": "amorphous Ti₅₅Zr₂₃Si₁₇B₅", "family": "amorphous metals", "design": {"base": "Ti", "second": "Si", "second_percent": 17, "third": "Zr", "third_percent": 23, "fourth": "B", "fourth_percent": 5}, "nominal_atomic_percent": {"B": 5.0, "Si": 17.0, "Ti": 55.0, "Zr": 23.0}, "method": "One cell of this glass, which learned potentials quenched from the melt and DFT then relaxed. One cell's values scatter about the glass's. So fast a quench leaves more disorder than a real glass has, and the composition may really crystallise or unmix. VASP then calculated the cells in r²SCAN at one k-point, without spin. A cell counts as relaxed if no force is over 0.15 eV/Å. For the moduli, our DFT code relaxed the atoms of this cell further, to a tolerance of 0.01 eV/Å, in r²SCAN at one k-point, at VASP's volume and with spin treated as in VASP. No atom moved by more than 0.12 Å. Our DFT code then relaxed the atoms again under each of six strains, at ±1%. A cell gives no moduli if an atom then moves by over 0.15 Å. One k-point is coarse for a metal, so a finer mesh could move the moduli either way. The moduli are Voigt's averages, an upper bound. Neighbours are counted within the mean of their solid-angle shells (but within 0.4 Å of the sum of their covalent radii for a pair of B or P with B, Si, P or Ge), and their means are over the atoms. The mean bond length averages each kind of bond's median. The formation energy is from the elements' crystals and molecules, whose runs had their own cutoff and k-meshes, with no correction.", "check_against_measurements": {"summary": "Against measurements on amorphous metals, this method's mean error, and its root-mean-square error in a change, were: density 3% high and 9% (31 cases); Young's modulus 9% low and 17% (58 cases, and 2 with no value). Over amorphous materials of all sorts, they were 1% high and 2% for 50 bond lengths, and 1% high and 13% for 53 coordination numbers. No formation energy or thermal conductivity was compared. Magnetisations were compared almost only for alloys rich in Fe, Co and Ni. The spins start parallel, so a dilute alloy can keep a moment here and really be no ferromagnet, as Co₄₅Y₅₅ did, with 0.12 T. Moduli for which DFT relaxed the atoms under strain, as here, weren't compared with measurements. In those that were, a learned potential proposed how the atoms shift, which relaxes them less fully, and so gives stiffer values. So this record's method is probably further below measured moduli, on average, than that comparison shows.", "properties": {"density": {"bar": "missed, with an error in a change of 9%, against a bar of 5.5% and 80% for predicting no change", "least_change_taken_as_resolved": "10%"}, "Young's modulus": {"bar": "unchecked", "least_change_taken_as_resolved": "22%"}}}, "atoms_in_the_cell": {"B": 6, "Si": 17, "Ti": 56, "Zr": 23}, "density_g_per_cm3": 4.991, "youngs_modulus_gpa": 83.22, "mean_coordination": 11.843, "mean_bond_length_angstrom": 2.9, "formation_energy_ev_per_atom": -0.258, "bulk_modulus_gpa": 111.581, "shear_modulus_gpa": 30.247, "failures": [], "structure_from_the_learned_potential": {"cubic_cell_side_angstrom": 12.123, "positions_angstrom": {"B": [[4.314, 3.48, 6.507], [11.569, 11.932, 8.179], [2.167, 1.545, 10.394], [1.996, 3.465, 3.978], [10.566, 10.65, 8.585], [9.732, 4.155, 2.711]], "Si": [[4.905, 7.083, 11.929], [5.859, 9.222, 8.649], [10.07, 6.729, 5.552], [2.36, 8.214, 7.18], [6.678, 5.735, 8.902], [5.147, 11.63, 6.545], [2.246, 3.786, 0.906], [2.374, 10.295, 0.239], [5.939, 0.934, 3.539], [10.544, 7.044, 0.112], [8.075, 3.308, 11.589], [7.87, 8.709, 2.665], [6.61, 10.432, 11.429], [0.108, 11.25, 4.606], [10.03, 11.451, 0.93], [0.647, 7.592, 2.742], [4.119, 9.027, 3.407]], "Ti": [[2.881, 7.929, 1.285], [10.01, 0.322, 3.531], [10.251, 4.552, 0.471], [5.991, 3.366, 4.295], [8.021, 5.248, 4.556], [8.868, 9.027, 4.936], [1.572, 9.974, 2.819], [2.946, 5.627, 11.221], [0.325, 3.015, 11.565], [11.207, 3.79, 7.77], [7.439, 6.71, 0.944], [6.106, 2.104, 7.066], [6.836, 7.837, 10.574], [2.994, 5.659, 7.101], [6.02, 4.869, 11.19], [0.603, 5.45, 4.647], [4.326, 9.298, 10.849], [10.658, 9.809, 2.912], [8.391, 2.418, 3.538], [5.971, 2.162, 10.138], [5.735, 9.018, 1.287], [10.988, 11.809, 10.573], [4.61, 4.109, 8.751], [7.737, 3.4, 8.932], [10.409, 4.212, 4.97], [3.49, 10.256, 8.345], [7.45, 10.391, 6.897], [9.048, 5.33, 7.443], [1.698, 1.044, 4.001], [7.701, 0.346, 5.446], [10.254, 10.977, 6.316], [10.071, 8.46, 7.467], [0.383, 1.672, 8.958], [12.106, 12.12, 2.101], [9.779, 1.964, 1.095], [3.807, 4.742, 4.673], [4.434, 7.088, 9.009], [3.649, 2.538, 2.722], [5.897, 7.072, 3.633], [7.657, 4.403, 1.834], [8.701, 2.885, 6.309], [1.587, 11.407, 10.034], [1.307, 0.146, 6.798], [0.491, 9.856, 7.945], [5.866, 5.257, 6.502], [2.601, 7.362, 4.627], [3.753, 2.963, 11.215], [11.702, 5.5, 10.269], [6.16, 11.799, 9.0], [1.788, 4.031, 9.278], [2.243, 5.459, 2.715], [6.177, 10.334, 4.268], [0.632, 5.903, 0.648], [12.043, 9.295, 0.65], [10.169, 2.856, 10.204], [4.02, 1.487, 5.209]], "Zr": [[7.512, 11.496, 2.018], [4.748, 5.096, 1.643], [8.188, 0.504, 11.199], [11.078, 8.615, 10.124], [8.891, 9.164, 0.194], [4.92, 8.385, 6.125], [8.917, 5.951, 10.34], [1.791, 8.131, 10.113], [11.253, 1.529, 5.817], [1.736, 3.169, 6.397], [12.111, 3.183, 2.592], [10.112, 6.677, 2.773], [8.481, 9.988, 9.391], [6.127, 2.086, 1.044], [1.95, 0.973, 0.62], [3.548, 1.293, 8.367], [4.032, 11.547, 2.32], [0.107, 6.492, 7.475], [7.475, 7.563, 7.131], [2.846, 10.479, 5.402], [4.398, 0.054, 11.337], [9.152, 0.734, 8.312], [12.087, 8.596, 5.281]]}}, "structure_relaxed_by_dft": {"cubic_cell_side_angstrom": 12.097, "positions_angstrom": {"B": [[4.346, 3.32, 6.499], [11.471, 11.94, 8.167], [2.239, 1.528, 10.337], [2.043, 3.529, 3.93], [10.546, 10.594, 8.629], [9.797, 4.225, 2.679]], "Si": [[5.074, 7.035, 0.446], [5.762, 9.208, 8.71], [10.144, 6.709, 5.462], [2.344, 8.239, 7.14], [6.622, 5.685, 8.915], [4.966, 11.473, 6.588], [2.223, 3.857, 0.783], [2.278, 10.343, 0.306], [5.954, 0.877, 3.68], [10.505, 7.045, 0.098], [8.075, 3.245, 11.502], [7.755, 8.617, 2.738], [6.519, 10.313, 11.301], [0.114, 11.272, 4.565], [9.998, 11.417, 0.893], [0.729, 7.432, 2.765], [4.025, 9.081, 3.445]], "Ti": [[2.877, 7.958, 1.326], [10.243, 0.64, 3.443], [10.26, 4.54, 0.386], [6.027, 3.336, 4.314], [7.94, 5.386, 4.395], [8.76, 9.055, 5.003], [1.557, 9.903, 2.855], [3.177, 5.845, 11.276], [0.269, 2.939, 11.478], [11.165, 3.917, 7.775], [7.551, 6.687, 0.995], [6.205, 1.776, 6.796], [6.643, 7.716, 10.63], [3.062, 5.656, 7.029], [6.05, 4.875, 11.244], [0.689, 5.413, 4.587], [4.191, 9.053, 10.947], [10.41, 10.002, 3.029], [8.429, 2.457, 3.458], [5.977, 2.138, 9.994], [5.675, 9.268, 1.37], [10.923, 11.845, 10.567], [4.525, 4.121, 8.757], [7.842, 3.426, 8.813], [10.443, 4.181, 4.904], [3.393, 10.231, 8.428], [7.386, 10.426, 6.89], [8.963, 5.471, 7.376], [1.558, 1.163, 3.975], [8.143, 0.082, 5.13], [10.323, 10.871, 6.318], [10.106, 8.398, 7.53], [0.48, 1.718, 8.893], [0.042, 12.045, 1.966], [9.838, 1.954, 0.954], [3.881, 4.738, 4.687], [4.355, 7.086, 8.887], [3.597, 2.489, 2.662], [5.523, 6.981, 3.305], [7.756, 4.348, 1.753], [8.486, 3.12, 6.214], [1.519, 11.391, 10.038], [1.274, 0.175, 6.796], [0.485, 9.875, 7.916], [6.144, 4.804, 6.585], [2.574, 7.376, 4.625], [3.825, 2.963, 11.169], [11.619, 5.54, 10.195], [6.083, 11.762, 8.992], [1.801, 4.262, 9.328], [2.528, 5.476, 2.628], [6.076, 10.343, 4.314], [0.646, 5.939, 0.592], [11.951, 9.207, 0.823], [10.14, 2.631, 10.134], [3.905, 1.462, 5.153]], "Zr": [[7.602, 11.48, 2.158], [4.905, 4.659, 1.663], [8.115, 0.438, 11.166], [11.069, 8.724, 10.192], [8.807, 9.131, 0.258], [4.876, 8.34, 6.092], [8.864, 6.003, 10.329], [1.687, 8.067, 10.118], [11.126, 1.549, 6.113], [1.717, 3.199, 6.421], [0.021, 3.245, 2.503], [10.139, 6.742, 2.726], [8.401, 9.881, 9.383], [6.152, 2.018, 1.013], [1.978, 1.023, 0.56], [3.601, 1.305, 8.299], [3.901, 11.623, 2.445], [0.173, 6.501, 7.43], [7.315, 7.573, 7.187], [2.743, 10.474, 5.417], [4.339, 12.09, 11.306], [9.006, 0.645, 8.244], [12.036, 8.608, 5.184]]}}, "run_times": ["tight r²SCAN relaxation in our DFT code, 6 runs (98 to 102 atoms): 22 to 352 s each on 16 vCPUs (AMD EPYC).", "r²SCAN relaxations in our DFT code at a strain of each sign, 29 runs (98 to 102 atoms): 55 to 203 s each on 16 vCPUs (AMD EPYC, Intel Xeon)."]}